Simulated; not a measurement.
{"formula": "LaRh3B2", "space_group": "P6/mmm", "property": "surface energy and work function", "of": {"face": "(1 0 -1 0)", "termination": "half a plane of LaRh, with B at 1.59 Å beneath it as cut"}, "method": {"name": "r²SCAN on a slab", "program": "dft", "known_error": "In our r²SCAN tests, work functions were 0.2 eV too low on average and up to 0.7 (37 faces of 16 crystals), and five elements' mean surface energies within 21% of measurement; compounds' are untested."}, "notes": ["The surface stress is rough: in our test on one face of a metal, it went from 0.8 to 1.9 N/m with the mesh and the thickness.", "The cut leaves half of one plane on each side, and a face that ends in a whole plane can have very different values.", "The slab is bare and stoichiometric. A learned potential (PET-OMat) chose its cut and starting positions, from which r²SCAN relaxed it. A reconstruction may have been missed, and no other thickness was tried."], "structure": {"cell": {"a": 5.496, "c": 3.128}, "sites": [["La", "1a", 0, 0, 0], ["Rh", "3g", 0.5, 0, 0.5], ["B", "2c", "1/3", "2/3", 0]], "relaxed_in": "r²SCAN", "starting_structure": "a measured one from the Crystallography Open Database", "slab": {"atoms": 36, "thickness_A": 14.3, "surface_cell": {"a": 5.5, "b": 6.26, "gamma": 90.0}}}, "values": {"surface_energy_J_per_m2": 2.01, "work_function_eV": 2.98, "tensile_surface_stress_averaged_over_directions_N_per_m": 2.0, "outer_atoms_move_out_from_slab_middle_A": {"La": -0.34, "Rh": -0.21}}, "ground_state": {"method": "r²SCAN", "program": "dft", "energy_above_hull_meV_per_atom": 20, "magnetic_order": "none"}, "notes_on_the_results": {"notes": ["The cut breaks 34.9 La–Rh (3.16 Å), 17.5 La–B (3.17 Å), 17.5 Rh–Rh (2.75 to 3.13 Å), 11.6 Rh–B (2.23 Å) and 5.8 La–La (3.13 Å) bonds per nm², for the two new faces together.", "Another cut of this face gives 1.99 J/m², as the mean of its two sides."]}, "run_times": {"this_property": ["The learned potential PET-OMat, first guess at the structure, which DFT may not use (6 atoms): 12 s on 4 vCPUs (Intel Xeon).", "The learned potential PET-OMat, screening and relaxations of candidate slabs, 3 runs (at most 112 atoms): from 41 s (1 face) to 3.3 min (11 faces) on 16 vCPUs (AMD EPYC), summing to 4.9 min.", "r²SCAN relaxation in a fixed cell, 5 runs (cell with vacuum): from 27 s (18 atoms, 84 k-points, 5 steps) to 2.9 min (60 atoms, 24 k-points, 6 steps) on 16 vCPUs (AMD EPYC), summing to 6.9 min.", "r²SCAN single point, 7 runs: from 15 s (12 atoms, 1,260 k-points) to 2.0 min (60 atoms, 54 k-points, cell with vacuum) on 16 vCPUs (AMD EPYC), summing to 7.4 min.", "r²SCAN single point, 3 runs: from 29 s (6 atoms, 2,500 k-points) to 82 s (12 atoms, 1,260 k-points) on 4 vCPUs (AMD EPYC), summing to 2.6 min.", "Together these used 5.3 vCPU-hours.", "These runs were for 5 cuts of its faces together."]}}